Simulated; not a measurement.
{"reaction": "[Mo(OH)₄(H₂O)₂] + C₆H₈O₇ ⇌ [Mo(C₆H₆O₇)(OH)₂(H₂O)] + 3 H₂O", "what": "Exchange of hydroxide, oxide or water for C₆H₈O₇, to give Mo(IV) with 1 × citrate, at a net charge of 0", "ligand": {"name": "citrate", "as_a_neutral_molecule": "C₆H₈O₇", "SMILES_without_its_movable_protons,_and_with_its_donors_numbered": "[O-:1]C(CC([O-:4])=[O:5])(CC([O-:6])=[O:7])C([O-:2])=[O:3]"}, "about": "An equilibrium in water at 25 °C and infinite dilution, of the sort that decides what wet etches, cleans and polishes dissolve and keep in solution. A complex here has one central atom, and is given in its lowest form found, with whatever number of bound waters that has. Ions and ligands are crossed to fill series, so many of these species would really precipitate, polymerise or react further, or form too slowly to be seen, and none of that is considered.", "series": ["Exchange of hydroxide, oxide or water for C₆H₈O₇, to give M(IV) with 1 × citrate, at a net charge of 0", "Exchange of hydroxide, oxide or water for L, with a charge of 0, to give Mo(IV) with 1 × L, at a net charge of 0", "Exchange of hydroxide, oxide or water for C₆H₈O₇, to give Mo(IV) with n × citrate, at a net charge of 0", "Exchange of hydroxide, oxide or water for C₆H₈O₇, to give Mo(IV) with 1 × citrate, at a net charge of q"], "method": {"solvent": "There are two models of the water, both inside a continuum. The fuller one gives each solute 12 explicit outer waters, beyond any that are bound to its centre. The other has no outer waters. The continuum has no hydrogen bonds, and hydrates small or highly charged ions too weakly, so without outer waters a reaction that neutralises charge is often too favourable by many powers of ten.", "structures": "The learned potential OrbMol-v2, with a cheap continuum and corrections from DFT, searched the number of bound waters, the donors, the protons' places, the shape and the conformation. The lowest forms were then relaxed in B3LYP-D4 by PySCF, in C-PCM water with SMD's radii, with def2-SVP on H to F, def2-TZVP on heavier atoms (less the main groups' f functions), and diffuse functions on N, chalcogens and halogens. They were ranked by their free energy in ωB97M-V, the main method, less 8 kJ/mol for each bound water, which is our estimate of its gain from outer waters. The lowest was given outer waters, as were any close second and any likely form with one or two more bound waters, which may last only among outer ones. The lowest of those was then taken, by that method and the potential's vibrations, or by DFT's own where those were in doubt. It's used in every method. The model with no outer waters uses the form from which that cluster was begun, which needn't be its own lowest. Except under its clusters, a species is described below as it is with no outer waters.", "outer_waters": "The learned potential searched about 250 arrangements of the outer waters on that form, and B3LYP-D4 relaxed the whole of the likeliest cluster in which the solute keeps its protons and ligands. Its vibrations are from one-sided differences of DFT's forces, less the potential's estimate of their anharmonic error. A solute X has the chemical potential of X(H₂O)₁₂, less that of (H₂O)₁₂ at a twelfth of the liquid's concentration. One minimum so stands for the liquid's many arrangements. Bound waters may come off as it relaxes, which leaves more than 12 outer ones, and those further ones are subtracted at water's own chemical potential. The solute's conformation isn't searched again among the waters, so it may keep an inner hydrogen bond that they would really open. A free ligand, or an ion with only water's ligands, usually has the mean of two or three independent searches. Any CCSD(T) value with outer waters is ωB97M-V's, plus what CCSD(T) changes in the reaction without them, in which each proton is for this counted as H₃O⁺ less H₂O. There is none if a species has another form among the waters.", "free_energies": "All methods share the terms for nuclear motion: a rigid rotor with B3LYP-D4's unscaled harmonic vibrations, from differences of its forces, with Grimme's free-rotor entropy for modes under about 100 cm⁻¹. Small imaginary wavenumbers, which waters' nearly free turns often give, count as real. The terms include the spin's multiplicity and the symmetry number, which for a complex and its clusters is that of its donors on the nearest ideal polyhedron, halved if it's chiral and its ligand isn't. A linear complex has the whole molecule's, if that is larger. Other forms, conformers and orbital degeneracy aren't counted. Solutes are at 1 mol/L, and water is the pure liquid.", "stand_ins": "So it searched again, with a closed-shell element standing in for the centre, for the outer waters of [Mo(OH)₄(H₂O)₂], and for the outer waters of [Mo(C₆H₆O₇)(OH)₂(H₂O)]. DFT relaxed both results with the real element, and the second was taken if it was clearly lower or a new form.", "open_forms": "Where one of the free ligand's lowest forms was closed by a hydrogen bond from an acidic OH, its open conformers were searched too, and the lowest was also given outer waters, unless it lay far higher.", "energies": "Final energies are single points by PySCF, in the def2-TZVPD basis with density fitting, in SMD's continuum of water at 25 °C, with SMD18's radii for Br and I and at least 2 Å for each metal. Elements past Kr have def2's scalar-relativistic core potentials, and there is no other relativity, no spin–orbit coupling and no counterpoise correction. The second continuum is C-PCM, with 1.2 times the van der Waals radii (1.32 Å for H, and at least 2.4 Å for metals) and no surface tensions. The values in a vacuum are on the same structures. There most ions with two or more negative charges don't bind their last electrons, which only the basis holds in. Open shells are unrestricted. Several fillings of the centre's open shell were tried where its levels lie close.", "water": "With outer waters, a water molecule's chemical potential is the step from (H₂O)₁₂ to (H₂O)₁₃, by the means of about 16 searches of each. Without them, it's that of one molecule in the continuum, at 55.34 mol/L.", "properties": "Charges, spins and Wiberg's bond orders are of ωB97M-V's orbitals in SMD, in intrinsic atomic orbitals that are built on the free atoms' Hartree–Fock orbitals. The frontier levels are that calculation's too, where the lowest empty one is often a diffuse state, and the dipole is about the centre of mass.", "tests": "Of 464 species that were searched again with twice the starts, 13 came out over 14 kJ/mol lower with outer waters, which is 2.5 powers of ten in a constant, and 13 as much higher. The largest fall was 25 kJ/mol. Of 925 searches of outer waters on ions that had several, 1 ended over 25 kJ/mol above their middle one, or the lower of two. Such a stray is left out, but wouldn't be noticed in a complex with a ligand, which nearly always has only one. In 189 reactions with no outer waters, ωB97M-V/def2-QZVPPD was 2.9 kJ/mol from the main method on average (4.2% of their free energies' mean size). In 189 reactions with no outer waters, ωB97M-V by Psi4 was 0.9 kJ/mol from the main method on average (1.3% of their free energies' mean size).", "runs": "The runs below include those on rival forms, whose warnings needn't apply to the forms that are used."}, "results": [{"model": "with 12 outer waters", "equation": "[Mo(OH)₄(H₂O)₂] + C₆H₈O₇ ⇌ [Mo(C₆H₆O₇)(OH)₂(H₂O)] + 3 H₂O", "known_error": "We found too few measured constants of this sort to check it. As a rough guide, this is the check of our binding constants. Against 553 binding constants that were measured, or follow from measured constants, ωB97M-V's values with 12 outer waters were 2.5 powers of ten off on average (50% of their mean size), with a mean error of +1.8.", "scatter": "Independent searches of one solute's outer waters scatter by about 6 kJ/mol, which here is a standard deviation of about 1.4 in the value.", "log₁₀ K of exchange": {"ωB97M-V": 9.1, "PBE0-D3(BJ)": 11.7, "r²SCAN-D4": 9.3}, "agreement": "The 3 methods agree in sign, and span 2.6, or 29% of ωB97M-V's value. They share the structures and the model of the water, whose errors aren't in that spread."}, {"model": "with no outer waters", "equation": "[Mo(OH)₄(H₂O)₂] + C₆H₈O₇ ⇌ [Mo(C₆H₆O₇)(OH)₂(H₂O)] + 3 H₂O", "known_error": "We found too few measured constants of this sort to check it. As a rough guide, this is the check of our binding constants. Against 553 binding constants that were measured, or follow from measured constants, ωB97M-V's values with no outer waters were 9.3 powers of ten off on average (185% of their mean size), with a mean error of +9.3.", "log₁₀ K of exchange": {"ωB97M-V": 12.0, "PBE0-D3(BJ)": 13.3, "r²SCAN-D4": 12.0, "LC-ωPBE-D3(BJ)": 14.3}, "agreement": "The 4 methods agree in sign, and span 2.3, or 19% of ωB97M-V's value. They share the structures and the model of the water, whose errors aren't in that spread.", "in_another_continuum": {"ωB97M-V in C-PCM": 10.7}}], "free_energy's_parts_kJ_per_mol": {"ωB97M-V energy in a vacuum": 7.2, "ωB97M-V SMD solvation": -46.2, "B3LYP-D4 nuclear motion, with spin and symmetry": -29.6, "total with no outer waters": -68.6, "ωB97M-V change to the model with outer waters": 16.6, "total with 12 outer waters": -52.1}, "species": [{"species": "[Mo(OH)₄(H₂O)₂]", "spin": "triplet", "spins_tried": ["triplet", "singlet"], "ωB97M-V_⟨S²⟩": 2.008, "coordination_number": 6, "shape": "distorted octahedral", "opposite_each_other": ["H₂O and OH", "H₂O and OH", "OH and OH"], "bonds_to_the_centre": [{"donor": "OH", "B3LYP-D4_lengths_Å": [1.922, 1.964, 1.965, 2.004], "ωB97M-V_bond_orders": [0.83, 0.73, 0.72, 0.67]}, {"donor": "H₂O", "B3LYP-D4_lengths_Å": [2.243, 2.336], "ωB97M-V_bond_orders": [0.25, 0.21]}], "ωB97M-V_charges_e": {"Mo": 1.69, "OH, on average": -0.5, "H₂O, on average": 0.15}, "ωB97M-V_spin_on_the_centre": 1.86, "most_positive_proton": {"on": "O", "ωB97M-V_charge_e": 0.439, "B3LYP-D4_bond_length_Å": 0.972}, "ωB97M-V_levels_eV": {"highest filled": -8.142, "lowest empty": 0.595}, "ωB97M-V_dipole_D": 12.81, "ωB97M-V_SMD_solvation_energy_kJ_per_mol": -195.0, "B3LYP-D4_zero_point_energy_kJ_per_mol": 265.1, "symmetry_number": 2, "searched": {"relaxations by the learned potential": 660, "constitutions ranked by DFT": 36, "forms that DFT began to relax": 19}, "other_forms": [{"form": "[Mo(OH)₄(H₂O)]", "spin": "triplet", "shape": "trigonal bipyramidal", "donors": {"OH": 4, "H₂O": 1}, "free_energy_above_it_with_no_outer_waters_kJ_per_mol": {"ωB97M-V": -6.7, "PBE0-D3(BJ)": -12.8, "r²SCAN-D4": -6.5, "LC-ωPBE-D3(BJ)": -9.7}}, {"form": "[MoO(OH)₂(H₂O)₂]", "spin": "singlet", "shape": "square pyramidal", "donors": {"H₂O": 2, "OH": 2, "O": 1}, "free_energy_above_it_with_no_outer_waters_kJ_per_mol": {"ωB97M-V": 14.5, "PBE0-D3(BJ)": 26.6, "r²SCAN-D4": 43.4, "LC-ωPBE-D3(BJ)": 31.9}}], "forms_compared_with_outer_waters": {"about": "Each is from its own search, and as DFT left it. Their free energies are by ωB97M-V and the learned potential's vibrations, and are unsure by about 10 kJ/mol. ", "forms": [{"form": "[Mo(OH)₄(H₂O)₂]", "spin": "triplet", "shape": "octahedral", "donors": {"OH": 4, "H₂O": 2}, "free_energy_kJ_per_mol": 0}, {"form": "[Mo(OH)₄(H₂O)]", "spin": "triplet", "shape": "trigonal bipyramidal", "donors": {"OH": 4, "H₂O": 1}, "free_energy_kJ_per_mol": 23}]}, "its_clusters_with_outer_waters": [{"hydrogen_bonds_given_to_the_outer_waters": 7, "hydrogen_bonds_taken_from_them": 7, "ωB97M-V_charge_on_them_e": -0.03, "B3LYP-D4_bonds_to_the_centre_Å": {"OH": [1.901, 1.989, 1.991, 2.037], "H₂O": [2.216, 2.295]}, "ωB97M-V_chemical_potential_less_that_with_no_outer_waters_kJ_per_mol": -21.1}, {"hydrogen_bonds_given_to_the_outer_waters": 7, "hydrogen_bonds_taken_from_them": 6, "ωB97M-V_charge_on_them_e": 0.01, "B3LYP-D4_bonds_to_the_centre_Å": {"OH": [1.936, 1.955, 1.976, 2.065], "H₂O": [2.17, 2.289]}, "ωB97M-V_chemical_potential_less_that_with_no_outer_waters_kJ_per_mol": -24.9}]}, {"species": "C₆H₈O₇", "spin": "singlet", "the_ligands'_movable_protons_are_on": {"alcohol O": 1, "carboxyl O (like atom 4)": 2, "carboxyl O (like atom 2)": 1}, "most_positive_proton": {"on": "O", "ωB97M-V_charge_e": 0.437, "B3LYP-D4_bond_length_Å": 0.977}, "ωB97M-V_most_negative_donor's_charge_e": -0.63, "ωB97M-V_levels_eV": {"highest filled": -10.718, "lowest empty": 0.805}, "ωB97M-V_dipole_D": 6.27, "ωB97M-V_SMD_solvation_energy_kJ_per_mol": -93.7, "B3LYP-D4_zero_point_energy_kJ_per_mol": 398.0, "symmetry_number": 1, "searched": {"relaxations by the learned potential": 528, "constitutions ranked by DFT": 5, "forms that DFT began to relax": 12}, "other_forms": [{"form": "C₆H₈O₇", "spin": "singlet", "the_ligands'_movable_protons_are_on": {"alcohol O": 1, "carboxyl O (like atom 4)": 2, "carboxyl O (like atom 2)": 1}, "conformation": "closed by a hydrogen bond from an acidic OH to another of its oxygens", "free_energy_above_it_with_no_outer_waters_kJ_per_mol": {"ωB97M-V": 4.2, "PBE0-D3(BJ)": 1.1, "r²SCAN-D4": 2.1, "LC-ωPBE-D3(BJ)": 2.2}}], "forms_compared_with_outer_waters": {"about": "Each is from its own search, and as DFT left it. Their free energies are by ωB97M-V and the learned potential's vibrations, and are unsure by about 10 kJ/mol. ", "forms": [{"form": "C₆H₈O₇", "spin": "singlet", "the_ligands'_movable_protons_are_on": {"alcohol O": 1, "carboxyl O (like atom 4)": 2, "carboxyl O (like atom 2)": 1}, "free_energy_kJ_per_mol": 0}, {"form": "C₆H₈O₇", "spin": "singlet", "the_ligands'_movable_protons_are_on": {"alcohol O": 1, "carboxyl O (like atom 4)": 2, "carboxyl O (like atom 2)": 1}, "conformation": "closed by a hydrogen bond from an acidic OH to another of its oxygens", "free_energy_kJ_per_mol": 3}]}, "its_clusters_with_outer_waters": [{"hydrogen_bonds_given_to_the_outer_waters": 3, "hydrogen_bonds_taken_from_them": 6, "ωB97M-V_charge_on_them_e": 0.13, "ωB97M-V_chemical_potential_less_that_with_no_outer_waters_kJ_per_mol": -11.0}, {"hydrogen_bonds_given_to_the_outer_waters": 3, "hydrogen_bonds_taken_from_them": 5, "ωB97M-V_charge_on_them_e": 0.15, "ωB97M-V_chemical_potential_less_that_with_no_outer_waters_kJ_per_mol": -15.3}, {"hydrogen_bonds_given_to_the_outer_waters": 3, "hydrogen_bonds_taken_from_them": 6, "ωB97M-V_charge_on_them_e": 0.14, "ωB97M-V_chemical_potential_less_that_with_no_outer_waters_kJ_per_mol": -0.6}]}, {"species": "[Mo(C₆H₆O₇)(OH)₂(H₂O)]", "spin": "triplet", "spins_tried": ["triplet", "singlet"], "ωB97M-V_⟨S²⟩": 2.009, "coordination_number": 6, "shape": "distorted octahedral", "opposite_each_other": ["H₂O and carboxyl O (like atom 4) of C₆H₆O₇", "OH and alcohol OH of C₆H₆O₇", "OH and carboxyl O (like atom 2) of C₆H₆O₇"], "bonds_to_the_centre": [{"donor": "carboxyl O (like atom 2) of C₆H₆O₇", "B3LYP-D4_lengths_Å": [2.048], "ωB97M-V_bond_orders": [0.5]}, {"donor": "carboxyl O (like atom 4) of C₆H₆O₇", "B3LYP-D4_lengths_Å": [2.049], "ωB97M-V_bond_orders": [0.5]}, {"donor": "alcohol OH of C₆H₆O₇", "B3LYP-D4_lengths_Å": [2.248], "ωB97M-V_bond_orders": [0.25]}, {"donor": "OH", "B3LYP-D4_lengths_Å": [1.898, 1.91], "ωB97M-V_bond_orders": [0.91, 0.87]}, {"donor": "H₂O", "B3LYP-D4_lengths_Å": [2.177], "ωB97M-V_bond_orders": [0.31]}], "ωB97M-V_charges_e": {"Mo": 1.71, "C₆H₆O₇": -1.14, "OH, on average": -0.39, "H₂O": 0.2}, "ωB97M-V_spin_on_the_centre": 1.87, "the_ligands'_movable_protons_are_on": {"alcohol O, bound to the centre": 1, "carboxyl O (like atom 4)": 1}, "most_positive_proton": {"on": "O", "ωB97M-V_charge_e": 0.447, "B3LYP-D4_bond_length_Å": 0.973}, "ωB97M-V_levels_eV": {"highest filled": -8.802, "lowest empty": -0.017}, "ωB97M-V_dipole_D": 18.96, "ωB97M-V_SMD_solvation_energy_kJ_per_mol": -242.5, "B3LYP-D4_zero_point_energy_kJ_per_mol": 480.2, "symmetry_number": 0.5, "searched": {"relaxations by the learned potential": 616, "constitutions ranked by DFT": 64, "forms that DFT began to relax": 18}, "other_forms": [{"form": "[MoO(C₆H₆O₇)(H₂O)₃]", "spin": "singlet", "shape": "octahedral", "donors": {"alcohol O of C₆H₆O₇": 1, "carboxyl O (like atom 2) of C₆H₆O₇": 1, "H₂O": 3, "O": 1}, "the_ligands'_movable_protons_are_on": {"carboxyl O (like atom 4)": 2}, "free_energy_above_it_with_no_outer_waters_kJ_per_mol": {"ωB97M-V": 5.5, "PBE0-D3(BJ)": 18.6, "r²SCAN-D4": 34.5, "LC-ωPBE-D3(BJ)": 23.7}}, {"form": "[MoO(C₆H₆O₇)(H₂O)₂]", "spin": "singlet", "shape": "octahedral", "donors": {"alcohol O of C₆H₆O₇": 1, "carboxyl O (like atom 4) of C₆H₆O₇": 1, "carboxyl O (like atom 2) of C₆H₆O₇": 1, "H₂O": 2, "O": 1}, "the_ligands'_movable_protons_are_on": {"carboxyl O (like atom 4)": 2}, "free_energy_above_it_with_no_outer_waters_kJ_per_mol": {"ωB97M-V": 1.1, "PBE0-D3(BJ)": 18.5, "r²SCAN-D4": 32.1, "LC-ωPBE-D3(BJ)": 20.6}}], "B3LYP-D4_harmonic_wavenumbers_cm⁻¹": "38 56 62 71 104 109 120 132 151 177 197 200 211 218 239 255 269 298 328 344 370 375 382 402 445 462 483 494 532 546 584 598 619 627 653 677 684 688 726 809 821 854 894 899 935 937 961 1060 1095 1152 1169 1219 1229 1281 1303 1335 1354 1376 1387 1414 1422 1583 1639 1714 1756 3058 3075 3125 3130 3692 3715 3717 3723 3734 3789", "B3LYP-D4_atoms_Å": "Mo 0.000 0.000 0.000; O 2.086 -0.723 0.423; C 2.742 -1.106 -0.805; C 4.250 -1.171 -0.589; C 4.858 0.129 -0.123; O 6.105 -0.035 0.322; O 4.304 1.212 -0.154; C 2.212 -2.470 -1.277; C 0.703 -2.667 -1.443; O -0.140 -1.806 -0.958; O 0.317 -3.689 -2.019; C 2.339 -0.009 -1.813; O 1.267 0.645 -1.475; O 2.962 0.168 -2.850; H 4.747 -1.455 -1.530; H 4.487 -1.961 0.139; H 2.689 -2.732 -2.232; H 2.538 -3.229 -0.547; O -0.328 -0.761 1.721; O -1.673 0.550 -0.708; O 0.249 1.966 0.901; H 2.147 -1.431 1.089; H 6.478 0.828 0.587; H -0.299 -0.168 2.492; H -1.959 1.462 -0.523; H 1.153 2.327 0.880; H -0.075 2.094 1.810", "forms_compared_with_outer_waters": {"about": "Each is from its own search, and as DFT left it. Their free energies are by ωB97M-V and the learned potential's vibrations, and are unsure by about 10 kJ/mol. ", "forms": [{"form": "[Mo(C₆H₆O₇)(OH)₂(H₂O)]", "spin": "triplet", "shape": "octahedral", "donors": {"alcohol OH of C₆H₆O₇": 1, "carboxyl O (like atom 4) of C₆H₆O₇": 1, "carboxyl O (like atom 2) of C₆H₆O₇": 1, "OH": 2, "H₂O": 1}, "the_ligands'_movable_protons_are_on": {"alcohol O, bound to the centre": 1, "carboxyl O (like atom 4)": 1}, "free_energy_kJ_per_mol": 0}, {"form": "[MoO(C₆H₆O₇)(H₂O)₃]", "spin": "singlet", "shape": "octahedral", "donors": {"alcohol O of C₆H₆O₇": 1, "carboxyl O (like atom 2) of C₆H₆O₇": 1, "H₂O": 3, "O": 1}, "the_ligands'_movable_protons_are_on": {"carboxyl O (like atom 4)": 2}, "free_energy_kJ_per_mol": 13}]}, "its_clusters_with_outer_waters": [{"hydrogen_bonds_given_to_the_outer_waters": 5, "hydrogen_bonds_taken_from_them": 6, "ωB97M-V_charge_on_them_e": 0.23, "B3LYP-D4_bonds_to_the_centre_Å": {"carboxyl O (like atom 4) of C₆H₆O₇": [2.076], "carboxyl O (like atom 2) of C₆H₆O₇": [2.078], "alcohol OH of C₆H₆O₇": [2.191], "OH": [1.903, 1.907], "H₂O": [2.132]}, "ωB97M-V_chemical_potential_less_that_with_no_outer_waters_kJ_per_mol": -42.5}], "the_first_cluster's_B3LYP-D4_atoms_Å": "Mo 0.000 0.000 0.000; O 2.139 -0.415 0.231; C 2.663 -1.169 -0.868; C 4.194 -1.117 -0.909; C 4.767 0.212 -1.328; O 5.939 0.133 -1.907; O 4.185 1.281 -1.140; C 2.211 -2.639 -0.770; C 0.726 -2.960 -0.608; O -0.131 -2.051 -0.291; O 0.384 -4.146 -0.762; C 2.036 -0.494 -2.107; O 0.913 0.089 -1.864; O 2.575 -0.526 -3.214; H 4.578 -1.895 -1.581; H 4.583 -1.348 0.096; H 2.572 -3.190 -1.649; H 2.713 -3.085 0.105; O -0.134 -0.222 1.885; O -1.771 0.266 -0.654; O 0.270 2.106 0.192; H 2.505 -0.699 1.144; H 6.303 1.051 -2.170; H 0.160 0.501 2.510; H -2.093 1.183 -0.693; H 0.323 2.626 -0.679; H -0.348 2.580 0.825; O 2.917 2.782 0.785; H 1.969 2.539 0.688; H 3.371 2.171 0.166; O 0.573 3.494 -1.992; H 1.278 4.115 -1.702; H 0.996 2.976 -2.720; O 6.891 2.431 -2.709; H 7.444 2.872 -2.045; H 6.096 3.005 -2.809; O 2.784 4.901 -0.998; H 2.895 4.268 -0.248; H 2.818 5.789 -0.611; O -2.739 0.887 2.499; H -2.931 0.741 3.437; H -1.955 0.330 2.311; O 4.293 3.413 -2.843; H 4.260 2.645 -2.227; H 3.887 4.132 -2.313; O 2.005 2.254 -4.051; H 2.843 2.679 -3.761; H 2.150 1.300 -3.895; O 3.269 1.696 3.227; H 3.259 2.161 2.349; H 3.968 2.110 3.755; O 3.093 -0.932 2.545; H 2.420 -1.332 3.117; H 3.215 -0.010 2.889; O -1.294 3.161 2.031; H -1.810 3.963 1.857; H -1.946 2.440 2.222; O -2.313 -4.661 -0.439; H -2.412 -5.600 -0.654; H -1.349 -4.478 -0.551; O 0.540 1.686 3.665; H 1.512 1.816 3.591; H 0.122 2.461 3.245"}], "run_times": ["a search by a learned potential (OrbMol-v2, with a cheap continuum), with single points by B3LYP-D4 in C-PCM water in PySCF, 3 runs (3 to 15 atoms): 18 to 249 s each on 8 vCPUs (AMD EPYC).", "relaxation of the likeliest forms by B3LYP-D4 in C-PCM water, in PySCF, 6 runs (15 to 21 atoms): 93 to 549 s each on 8 vCPUs (AMD EPYC, Intel Xeon).", "a search by a learned potential (OrbMol-v2, with a cheap continuum), with single points and forces by B3LYP-D4 in C-PCM water in PySCF, 3 runs (15 atoms): 194 to 299 s each on 8 vCPUs (AMD EPYC).", "relaxation of the likeliest forms by B3LYP-D4 in C-PCM water, in PySCF (3 atoms): 17 s on 4 vCPUs (AMD EPYC).", "vibrations by B3LYP-D4 in C-PCM water, in PySCF, 2 runs (3 to 12 atoms): 5 to 328 s each on 4 vCPUs (AMD EPYC, Intel Xeon).", "def2-TZVPD single points in PySCF, in four functionals in SMD water, and in ωB97M-V also in C-PCM and a vacuum, 16 runs (3 to 21 atoms): 11 to 1,113 s each on 4 vCPUs (AMD EPYC, Intel Xeon).", "vibrations by B3LYP-D4 in C-PCM water, in PySCF, 5 runs (12 to 27 atoms): 169 to 1,928 s each on 16 vCPUs (AMD EPYC, Intel Xeon).", "a search of outer waters by a learned potential (OrbMol-v2, with a cheap continuum), 12 runs (48 to 66 atoms): 441 to 1,644 s each on 32 vCPUs (AMD EPYC, Intel Xeon).", "relaxation with outer waters by B3LYP-D4 in C-PCM water, in PySCF, 14 runs (48 to 57 atoms): 641 to 2,470 s each on 16 vCPUs (AMD EPYC, Intel Xeon).", "a search of outer waters by a learned potential (OrbMol-v2, with a cheap continuum), with a closed-shell stand-in for the centre, 6 runs (48 to 66 atoms): 566 to 2,451 s each on 32 vCPUs (AMD EPYC, Intel Xeon).", "def2-TZVPD single points in PySCF, in three functionals in SMD water, 4 runs (48 to 51 atoms): 1,002 to 1,326 s each on 16 vCPUs (AMD EPYC, Intel Xeon).", "vibrations with outer waters by B3LYP-D4 in C-PCM water, in PySCF, 21 runs (51 to 63 atoms): 1,468 to 5,530 s each on 32 vCPUs (AMD EPYC, Intel Xeon).", "a search by a learned potential (OrbMol-v2, with a cheap continuum), with single points by B3LYP-D4 in C-PCM water in PySCF (21 atoms): 308 s on 16 vCPUs (AMD EPYC).", "a search by a learned potential (OrbMol-v2, with a cheap continuum), with single points and forces by B3LYP-D4 in C-PCM water in PySCF, 3 runs (21 to 33 atoms): 368 to 3,699 s each on 16 vCPUs (AMD EPYC).", "def2-TZVPD single points in PySCF, in three functionals in SMD water, 7 runs (57 to 63 atoms): 830 to 1,875 s each on 32 vCPUs (AMD EPYC, Intel Xeon).", "relaxation of the likeliest forms by B3LYP-D4 in C-PCM water, in PySCF, 2 runs (33 atoms): 1,221 to 2,408 s each on 16 vCPUs (AMD EPYC, Intel Xeon).", "def2-TZVPD single points in PySCF, in four functionals in SMD water, and in ωB97M-V also in C-PCM and a vacuum, 7 runs (27 to 30 atoms): 1,277 to 1,937 s each on 8 vCPUs (AMD EPYC, Intel Xeon).", "vibrations by B3LYP-D4 in C-PCM water, in PySCF, 2 runs (27 to 30 atoms): 1,052 to 1,649 s each on 32 vCPUs (AMD EPYC, Intel Xeon).", "relaxation with outer waters by B3LYP-D4 in C-PCM water, in PySCF, 4 runs (63 to 66 atoms): 1,391 to 3,710 s each on 32 vCPUs (AMD EPYC).", "def2-TZVPD single points in PySCF, in three functionals in SMD water (66 atoms): 1,724 s on 60 vCPUs (AMD EPYC)."]}